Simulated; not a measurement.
{"material": "amorphous Si₅₄Mg₂₆Ti₂₀ oxide", "family": "silicate glasses and oxynitrides", "design": {"base": "Si", "second": "Ti", "second_percent": 20, "third": "Mg", "third_percent": 26, "fourth": null, "fourth_percent": 0, "nitrogen": 0}, "nominal_atomic_percent": {"Mg": 9.49, "O": 63.5, "Si": 19.71, "Ti": 7.3}, "method": "The learned potential PET-MAD-S 1.6 cooled 6 melts of about 100 atoms (starting temperature 3600 to 4300 K) at 80 to 94 K/ps, with its pressure corrected to DFT's, to 45% of their starting temperature, and then to 300 K in a few ps. r²SCAN+rVV10 then relaxed each glass's atoms and volume at 0 K. Springs kept the hot anions from pairing. So fast a quench leaves more disorder than a real glass has, and the composition may really crystallise or unmix. VASP then calculated the cells in r²SCAN+rVV10 at one k-point, without spin. A cell counts as relaxed if no force is over 0.15 eV/Å. A learned potential proposes how the ions follow a strain or a field, and directions in which it slides are pinned. That can leave one cell's modulus a fifth too high. The moduli are Voigt's averages, an upper bound. Neighbours are counted within 1.32 times the cation's usual distance to its three nearest anions, and their means are over the cations. The mean bond length averages each kind of bond's median. The formation energy is from the elements' crystals and molecules, whose runs had their own cutoff and k-meshes, with no correction. The electrons' responses are plain r²SCAN's. The spectrum is of independent electrons on a finer mesh, with the empty bands raised by HSE06's shift. Tauc's line is fitted where α is 30,000 to 200,000 per cm, and no gap is given where it ends well below the cells' lowest transitions. The index is at 633 nm, from ε∞ in a finite field, with that spectrum's dispersion.", "check_against_measurements": {"summary": "Against measurements on dense films and bulk glasses of oxides and oxynitrides, this method's mean error, and its root-mean-square error in a change, were: density 1% low and 5% (45 cases); Young's modulus 18% low and 21% (29 cases); index 1% high and 3% (34 cases); dielectric constant κ 3% low and 37% (76 cases); Tauc gap 13% low and 23% (31 cases, and 1 with no value). Over amorphous materials of all sorts, they were 1% high and 2% for 50 bond lengths, and 1% high and 13% for 53 coordination numbers. No formation energy or thermal conductivity was compared.", "properties": {"density": {"bar": "met", "least_change_taken_as_resolved": "12%"}, "Young's modulus": {"bar": "missed, with an error in a change of 21% (23% among films), against a bar of 11% and 64% for predicting no change", "least_change_taken_as_resolved": "26%"}, "refractive index": {"bar": "missed, with an error in a change of 4.1% among films, against a bar of 3.5% and 19% for predicting no change", "least_change_taken_as_resolved": "7%"}, "dielectric constant κ": {"bar": "missed, with an error in a change of 37% (45% among films), against a bar of 15% and 90% for predicting no change", "least_change_taken_as_resolved": "45%"}, "Tauc gap": {"bar": "missed, with an error in a change of 23%, against a bar of 9% and 39% for predicting no change", "least_change_taken_as_resolved": "26%"}, "mean bond length": {"bar": "missed, with an error in a change of 2.7% among films, against a bar of 2% and 22% for predicting no change", "least_change_taken_as_resolved": "4%"}, "mean coordination number": {"bar": "missed, with an error in a change of 13% (15% among films), against a bar of 10% and 69% for predicting no change", "least_change_taken_as_resolved": "17%"}}}, "density_g_per_cm3": {"mean": 2.834, "standard_error": 0.034, "cells": 6}, "youngs_modulus_gpa": {"mean": 86.967, "standard_error": 2.195, "cells": 5}, "refractive_index": {"mean": 1.701, "standard_error": 0.011, "cells": 4}, "static_dielectric_constant": {"mean": 7.879, "standard_error": 0.285, "cells": 4}, "tauc_gap_ev": {"mean": 4.705, "standard_error": 0.046, "cells": 4}, "mean_coordination": {"mean": 4.472, "standard_error": 0.034, "cells": 6}, "mean_bond_length_angstrom": {"mean": 1.809, "standard_error": 0.004, "cells": 6}, "formation_energy_ev_per_atom": {"mean": -3.029, "standard_error": 0.005, "cells": 6}, "reuss_lower_bound_on_youngs_modulus_gpa": 80.802, "neighbours": {"Mg": {"O": {"number": 4.982, "median_distance_angstrom": 2.048}}, "O": {"Mg": {"number": 0.749, "median_distance_angstrom": 2.048}, "Si": {"number": 1.253, "median_distance_angstrom": 1.625}, "Ti": {"number": 0.57, "median_distance_angstrom": 1.901}}, "Si": {"O": {"number": 4.025, "median_distance_angstrom": 1.625}}, "Ti": {"O": {"number": 5.023, "median_distance_angstrom": 1.901}}}, "spectrum": {"note": "Near and below the gap it includes the defect states that so fast a quench leaves.", "photon_energy_ev": [3.7, 4.2, 4.7, 5.2, 5.7, 6.2, 6.7, 7.2, 7.7], "epsilon_2": [0.0, 0.004, 0.043, 0.233, 0.773, 1.454, 1.509, 1.497, 1.556]}, "notes_on_the_results": {"remarks": ["Cell 4 gave no elastic constants. They came out unstable, which this method's noise can cause.", "HSE06's highest filled and lowest empty levels at Γ, which may be a defect's, lie 4.00, 4.24, 4.27, 4.79 eV apart in the cells. It puts the six levels on each side of the gap 1.34 eV further apart, on average, than r²SCAN does.", "Tauc's line is fitted to the cells' mean r²SCAN spectrum of independent electrons, raised by that much, where α is 30,000 to 200,000 cm⁻¹. α first reaches 10,000 cm⁻¹ at 4.90 eV and 100,000 cm⁻¹ at 5.65 eV.", "The cells' own indices are 1.668, 1.707, 1.709, 1.719, and those cells' mean density is 2.835 g/cm³."]}, "run_times": ["melt and quench on the learned potential PET-MAD-S 1.6 (with VASP's single points, to correct its pressure), 6 runs (96 to 102 atoms): 3,695 to 6,715 s each on 4 vCPUs (AMD EPYC, Intel Xeon).", "r²SCAN+rVV10 relaxation in VASP, 6 runs (96 to 102 atoms): 386 to 1,273 s each on 16 vCPUs (AMD EPYC).", "r²SCAN response to a field in VASP, 4 runs (96 to 102 atoms): 1,032 to 2,192 s each on 16 vCPUs (AMD EPYC).", "r²SCAN+rVV10 force constants in VASP, 4 runs (96 to 102 atoms): 524 to 1,460 s each on 16 vCPUs (AMD EPYC, Intel Xeon).", "r²SCAN+rVV10 elastic constants in VASP, 5 runs (96 to 102 atoms): 750 to 1,443 s each on 16 vCPUs (AMD EPYC, Intel Xeon).", "HSE06 levels in VASP, 4 runs (96 to 102 atoms): 112 to 184 s each on 16 vCPUs (AMD EPYC, Intel Xeon).", "r²SCAN optical spectrum in VASP, 4 runs (96 to 102 atoms): 537 to 769 s each on 16 vCPUs (AMD EPYC).", "r²SCAN+rVV10 elastic constants in VASP, with no result: 742 s on 16 vCPUs (Intel Xeon)."]}